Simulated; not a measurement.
{"layers_of": "NO", "formula": "NO", "series": "Only the coverage changes.", "face": "Mo₅Si₃(110)", "about": "Part of a network of reactions for the thermal atomic layer deposition of Mo5Si3 on itself. The slab was cut from the crystal at rev-vdW-DF2's lattice (a = 9.661, c = 4.905 Å), and is 6.8 Å thick, with its lowest 39% of atoms held and Si outermost. In rev-vdW-DF2 it had the lowest surface energy of 18 endings of 3 low-index faces that aren't polar, each in its smallest cell, at chemical potentials midway between those of the film's equilibria with its two neighbouring solids. In rev-vdW-DF2's tests of this slab with Cl, CO and an adatom, a finer k-mesh than the energies' moved an energy of adsorption by up to 0.01 eV (0.7%), a wider cell (where the site was the same) by 0.010 eV (0.5%), and more held layers by 0.11 eV (5.8%), where the percentages are of those energies' mean size.", "method": "Plane-wave PAW DFT in our DFT code. rev-vdW-DF2 made the structures and vibrations, from starts that learned potentials proposed, and r²SCAN+rVV10, optB88-vdW and RPBE are single points on those structures. optB88-vdW is close kin to rev-vdW-DF2, so their agreement shows little. RPBE has no dispersion, so it binds large fragments too weakly, to the slab and to each other. A star marks what is adsorbed. Energies are electronic, with no zero-point energy unless they say so. PET-MAD ran with D3 dispersion. The slab is Mo30Si24, with its lowest 21 atoms held, in a cell of 1.01 nm² by 22.5 Å, with a dipole correction. Its k-mesh is 2×2 shifted for structures and 3×3 for energies, which are extrapolated from a Gaussian smearing of 0.2 eV. Each energy had a search for lower electronic states. rev-vdW-DF2's also tested for a magnet, and the other methods have spin only where it found one. Each layer is the lowest that was found with every copy whole and touching the slab, and with no atom of the slab over about 1.8 Å from its site. It has to repeat with the cell, so an order that doesn't fit is missed. Copies may not come within bonding distance, of about 1.25 single bonds, except by metal, Si or B atoms, or as bare P. Nothing here tests a layer against breaking up, or against a compound of the film.", "known_errors": ["Against 9 binding energies of H, O and small molecules on Ru, Rh and Ir, derived from measurements, the mean absolute error was 0.33 eV (29% of the mean size) in rev-vdW-DF2, 0.49 (43%) in r²SCAN+rVV10, 0.33 (29%) in optB88-vdW and 0.29 (25%) in RPBE. In rev-vdW-DF2, all of them were too strong. RPBE's error is mostly that of NH₃ and two alkanes, which it binds too weakly or not at all. In rev-vdW-DF2, 7 differences between them of over 0.2 eV (0.61 on average) were 25% off, and 100% had the right sign. So rev-vdW-DF2 missed our pass mark (0.2 eV and 25%, with differences under 50% off and 85% right in sign). Trends between faces are barely tested. No measured case had a halogen, a precursor or a large ligand, or was on Mo or a compound.", "Against the 7 densest layers seen in vacuum on Ru and Rh, the mean absolute error was 0.10 of a layer (17% of the mean size) in rev-vdW-DF2, 0.14 (23%) in r²SCAN+rVV10, 0.10 (17%) in optB88-vdW and 0.08 (14%) in RPBE. Ours end where one more molecule binds by under 30 kT, partly at assumed temperatures, and Cl's and Br's were 56% and 31% too dense in rev-vdW-DF2, though slow sticking may limit the measured ones. Against 2 measured falls of binding with coverage on Ru, the mean absolute error was 0.18 eV (41% of the mean size) in rev-vdW-DF2, 0.15 (34%) in r²SCAN+rVV10, 0.18 (40%) in optB88-vdW and 0.07 (16%) in RPBE. So rev-vdW-DF2 met our pass mark (20% in the layers, and 0.2 eV and 50% in the falls). No measured case was of a large ligand, or on Mo or a compound.", "For 42 random fragments and faces, a search twice as long from another seed differed by 0.010 eV a copy on average over 216 counts (4% of their mean change with coverage), and 0.24 at worst, where no atom of the slab had moved by over 0.8 Å. Where one had, it was 0.037 eV a copy on average over 69 counts (11% of their mean change with coverage), and 0.23 at worst.", "In 54 random cases with no spin in the narrower cells, VASP's r²SCAN+rVV10 gave the changes in a copy's mean energy with coverage within 0.011 eV of this program's on average (2.4% of their mean size), and 0.05 eV at worst."], "search": "At each count the learned potential PET-MAD began 64 to 112 relaxations, of ordered and random arrangements and of changes to the lowest. Another learned potential also ranked the lowest, with short anneals. DFT relaxed up to 5 of each count, and a lower one may exist.", "reaction": "NO(g) → NO*", "how_to_read": "A further copy's energy is the mean for those added since the row before. Structures have z from the clean slab's highest atom. Only the last listed copy vibrates, with everything else still, and it needn't be a typical one.", "clean_face_in_rev-vdW-DF2": {"sides_Å": [[10.04, 0.0], [-0.74, 10.01]], "repeats_of_its_smallest_cell": 3, "work_function_eV": 4.92, "highest_atoms_Å": "Mo 1.76 9.10 -2.03; Mo 5.35 5.76 -2.03; Mo 8.95 2.43 -2.03; Mo 5.74 2.58 -2.03; Mo 8.59 9.25 -2.03; Mo 2.15 5.92 -2.03; Si 4.12 0.83 -0.90; Si 6.97 7.51 -0.90; Si 0.53 4.17 -0.90; Mo 3.24 3.49 -1.02; Mo 6.84 0.16 -1.02; Mo -0.35 6.83 -1.02; Mo 1.40 1.51 -1.02; Mo 4.26 8.19 -1.02; Mo 7.85 4.85 -1.02; Si 0.16 9.18 0.00; Si 3.75 5.84 0.00; Si 7.34 2.50 0.00; Si 1.95 7.51 0.00; Si 5.55 4.17 0.00; Si 9.14 0.83 0.00"}, "layers": [{"copies": 1, "per_nm²": 1.0, "each_further_copy_eV": {"rev-vdW-DF2": -2.83, "r²SCAN+rVV10": -2.88, "optB88-vdW": -2.83, "RPBE": -1.98, "range": "0.90 eV, 34% of their mean size (0.05 eV without RPBE)", "signs": "agree"}, "in_rev-vdW-DF2": {"copies_by_their_bonds": {"N to 2 Mo; O to 1 Si": 1}, "bonds_to_the_slab_Å": {"N–Mo": "1.98", "O–Si": "1.74"}, "mean_bader_charge_e": -1.54, "work_function_eV": 5.1, "largest_move_of_a_slab_atom_Å": 0.36, "the_last_copy's_wavenumbers_cm-1": "225 287 472 507 537 812", "structure_Å": "N -0.86 5.46 0.31; O 0.13 4.54 0.74"}}, {"copies": 4, "per_nm²": 4.0, "each_further_copy_eV": {"rev-vdW-DF2": -2.35, "r²SCAN+rVV10": -2.31, "optB88-vdW": -2.33, "RPBE": -1.74, "range": "0.61 eV, 28% of their mean size (0.04 eV without RPBE)", "signs": "agree"}, "mean_of_all_copies_eV": {"rev-vdW-DF2": -2.47, "r²SCAN+rVV10": -2.46, "optB88-vdW": -2.46, "RPBE": -1.8}, "in_rev-vdW-DF2": {"copies_by_their_bonds": {"N to 2 Mo": 1, "N to 2 Mo; O to 1 Si": 1, "N to 1 Mo and 2 Si; O to 1 Si": 1, "N to 1 Mo": 1}, "bonds_to_the_slab_Å": {"N–Mo": "1.85 to 2.09", "N–Si": "1.79 to 2.37", "O–Si": "1.69 to 1.74"}, "to_the_nearest_other_copy_Å": "3.00 to 3.03", "mean_bader_charge_e": -1.13, "work_function_eV": 5.68, "largest_move_of_a_slab_atom_Å": 0.29, "the_last_copy_is_bonded": "N to 1 Mo", "the_last_copy's_wavenumbers_cm-1": "63 101 402 418 476 1734", "structure_Å": "N 2.37 2.44 0.65; O 2.38 2.42 1.86; N -0.85 5.44 0.32; O 0.15 4.50 0.69; N 3.34 7.84 0.92; O 3.73 6.50 1.51; N 5.75 9.68 1.04; O 5.55 9.43 2.17"}}, {"copies": 5, "per_nm²": 5.0, "each_further_copy_eV": {"rev-vdW-DF2": -1.7, "r²SCAN+rVV10": -1.75, "optB88-vdW": -1.7, "RPBE": -0.97, "range": "0.78 eV, 51% of their mean size (0.05 eV without RPBE)", "signs": "agree"}, "mean_of_all_copies_eV": {"rev-vdW-DF2": -2.32, "r²SCAN+rVV10": -2.31, "optB88-vdW": -2.3, "RPBE": -1.63}, "in_rev-vdW-DF2": {"copies_by_their_bonds": {"N to 1 Mo and 2 Si; O to 1 Si": 2, "N to 2 Mo": 1, "N to 2 Mo; O to 1 Si": 1, "N to 1 Mo": 1}, "bonds_to_the_slab_Å": {"N–Mo": "1.85 to 2.25", "N–Si": "1.75 to 2.35", "O–Si": "1.67 to 1.74"}, "to_the_nearest_other_copy_Å": "2.64 to 3.24", "mean_bader_charge_e": -1.27, "work_function_eV": 6.05, "largest_move_of_a_slab_atom_Å": 0.32, "the_last_copy_is_bonded": "N to 1 Mo and 2 Si; O to 1 Si", "the_last_copy's_wavenumbers_cm-1": "158 227 363 585 656 711", "structure_Å": "N 2.60 2.38 0.66; O 2.73 2.30 1.84; N 9.16 5.40 0.33; O 10.17 4.47 0.71; N 3.35 7.80 0.92; O 3.74 6.47 1.53; N 5.73 9.65 1.06; O 5.55 9.41 2.18; N 10.38 1.10 1.09; O 10.72 -0.31 1.60"}}, {"copies": 6, "per_nm²": 6.0, "each_further_copy_eV": {"rev-vdW-DF2": -1.81, "r²SCAN+rVV10": -1.78, "optB88-vdW": -1.8, "RPBE": -1.36, "range": "0.45 eV, 27% of their mean size (0.03 eV without RPBE)", "signs": "agree"}, "mean_of_all_copies_eV": {"rev-vdW-DF2": -2.23, "r²SCAN+rVV10": -2.23, "optB88-vdW": -2.22, "RPBE": -1.59}, "in_rev-vdW-DF2": {"copies_by_their_bonds": {"N to 1 Mo and 2 Si; O to 1 Si": 3, "N to 2 Mo": 2, "N to 1 Mo": 1}, "bonds_to_the_slab_Å": {"N–Mo": "1.85 to 2.25", "N–Si": "1.75 to 2.35", "O–Si": "1.66 to 1.68"}, "to_the_nearest_other_copy_Å": "2.62 to 3.05", "mean_bader_charge_e": -1.22, "work_function_eV": 6.45, "largest_move_of_a_slab_atom_Å": 0.34, "the_last_copy_is_bonded": "N to 2 Mo", "the_last_copy's_wavenumbers_cm-1": "76 215 390 395 505 1559", "structure_Å": "N 3.88 7.08 1.08; O 2.44 7.35 1.60; N 10.36 10.41 1.10; O 8.95 10.70 1.61; N 7.56 3.94 0.94; O 6.19 4.17 1.54; N 9.36 6.40 1.10; O 9.23 6.16 2.23; N 5.14 9.34 0.68; O 5.10 9.45 1.87; N 2.19 2.74 0.67; O 2.08 2.87 1.86"}}, {"copies": 8, "per_nm²": 8.0, "each_further_copy_eV": {"rev-vdW-DF2": -1.21, "r²SCAN+rVV10": -1.09, "optB88-vdW": -1.21, "RPBE": -0.41, "range": "0.80 eV, 82% of their mean size (0.12 eV without RPBE)", "signs": "agree"}, "mean_of_all_copies_eV": {"rev-vdW-DF2": -1.98, "r²SCAN+rVV10": -1.94, "optB88-vdW": -1.97, "RPBE": -1.3}, "in_rev-vdW-DF2": {"copies_by_their_bonds": {"N to 1 Mo": 3, "N to 2 Mo": 1, "N to 1 Mo and 1 Si; O to 1 Si": 1, "N to 2 Mo and 1 Si; O to 1 Si": 1, "N to 1 Mo and 2 Si; O to 1 Si": 1, "N to 2 Si": 1}, "bonds_to_the_slab_Å": {"N–Mo": "1.86 to 2.26", "N–Si": "1.72 to 2.26", "O–Si": "1.66 to 1.75"}, "to_the_nearest_other_copy_Å": "2.63 to 2.73", "mean_bader_charge_e": -1.1, "work_function_eV": 6.29, "largest_move_of_a_slab_atom_Å": 0.67, "the_last_copy_is_bonded": "N to 1 Mo", "the_last_copy's_wavenumbers_cm-1": "60 155 442 462 481 1732", "structure_Å": "N 7.69 4.90 1.06; O 7.68 4.92 2.24; N 5.09 9.41 0.65; O 4.98 9.52 1.84; N 1.38 0.30 1.05; O 0.11 0.41 1.83; N -0.22 2.18 -0.11; O 0.16 3.43 0.53; N 3.96 7.07 1.07; O 2.52 7.36 1.58; N 7.76 1.79 1.61; O 7.26 1.64 2.72; N 2.82 2.95 0.95; O 2.68 2.73 2.09; N -0.31 6.67 1.13; O -0.23 6.59 2.29"}}, {"copies": 10, "per_nm²": 9.9, "mean_of_all_copies_eV": {"rev-vdW-DF2": -1.97, "r²SCAN+rVV10": -1.96, "optB88-vdW": -2.01, "RPBE": -1.15}, "in_rev-vdW-DF2": {"copies_by_their_bonds": {"N to 2 Mo": 2, "N to 1 Mo and 1 Si; O to 1 Si": 2, "N to 2 Mo and 2 Si; O to 1 Si": 2, "N to 2 Si; O to 1 Si": 1, "N to 2 Mo and 1 Si; O to 1 Mo": 1, "N to 2 Si": 1, "N to 1 Mo and 2 Si; O to 1 Si": 1}, "bonds_to_the_slab_Å": {"N–Mo": "2.00 to 2.35", "N–Si": "1.75 to 2.34", "O–Mo": "2.01", "O–Si": "1.67 to 1.75"}, "to_the_nearest_other_copy_Å": "2.58 to 2.82", "mean_bader_charge_e": -1.59, "work_function_eV": 6.36, "largest_move_of_a_slab_atom_Å": 1.42, "the_last_copy_is_bonded": "N to 1 Mo and 2 Si; O to 1 Si", "the_last_copy's_wavenumbers_cm-1": "243 273 394 545 681 746", "structure_Å": "N 2.25 2.62 0.53; O 2.16 2.72 1.74; N 8.31 3.47 0.90; O 9.48 2.98 1.53; N 0.40 9.13 1.51; O -0.05 10.37 2.21; N 1.41 6.81 0.24; O 1.53 5.67 1.34; N 7.87 6.47 0.18; O 8.90 6.83 0.99; N 2.75 9.07 -0.10; O 3.14 10.39 0.44; N 4.45 4.41 1.65; O 4.52 3.71 2.65; N 5.59 8.90 0.61; O 5.86 8.68 1.76; N 3.92 6.96 0.92; O 3.24 7.69 2.07; N 8.18 0.78 0.69; O 7.12 1.23 1.75"}}, {"copies": 11, "per_nm²": 10.9, "mean_of_all_copies_eV": {"rev-vdW-DF2": -1.92, "r²SCAN+rVV10": -1.9, "optB88-vdW": -1.95, "RPBE": -1.08}, "in_rev-vdW-DF2": {"copies_by_their_bonds": {"N to 2 Mo": 3, "N to 2 Mo and 1 Si; O to 1 Si": 2, "N to 1 Mo and 2 Si; O to 1 Si": 2, "N to 1 Mo and 1 Si; O to 1 Si": 1, "N to 2 Si; O to 1 Si": 1, "N to 3 Mo and 1 Si; O to 1 Mo and 1 Si": 1, "N to 2 Si": 1}, "bonds_to_the_slab_Å": {"N–Mo": "1.99 to 2.65", "N–Si": "1.74 to 2.07", "O–Mo": "2.31", "O–Si": "1.66 to 1.80"}, "to_the_nearest_other_copy_Å": "2.51 to 2.83", "mean_bader_charge_e": -1.54, "work_function_eV": 6.36, "largest_move_of_a_slab_atom_Å": 1.67, "the_last_copy_is_bonded": "N to 2 Si", "the_last_copy's_wavenumbers_cm-1": "61 180 340 378 578 1406", "structure_Å": "N 8.41 3.06 0.19; O 9.40 2.93 1.33; N 3.92 6.81 1.04; O 3.33 7.60 2.20; N 5.52 8.78 0.66; O 5.84 8.54 1.78; N 8.06 0.67 0.87; O 7.12 1.26 1.86; N 1.21 6.78 0.73; O 1.43 5.55 1.60; N 2.29 2.59 0.58; O 2.34 2.61 1.79; N 0.82 9.54 1.64; O -0.21 10.32 2.33; N 2.68 8.97 0.03; O 3.19 10.30 0.47; N 7.83 8.52 -0.48; O 8.84 8.40 0.55; N 8.66 5.75 0.71; O 8.63 5.81 1.90; N 6.05 3.78 1.57; O 6.19 4.09 2.75"}}, {"copies": 12, "per_nm²": 11.9, "mean_of_all_copies_eV": {"rev-vdW-DF2": -1.79, "r²SCAN+rVV10": -1.76, "optB88-vdW": -1.82, "RPBE": -0.93}, "in_rev-vdW-DF2": {"copies_by_their_bonds": {"N to 2 Mo and 1 Si; O to 1 Si": 2, "N to 2 Mo": 2, "N to 1 Mo and 2 Si; O to 1 Si": 2, "N to 2 Si": 1, "N to 1 Mo and 2 Si; O to 1 Mo and 1 Si": 1, "N to 2 Mo and 2 Si; O to 1 Si": 1, "N to 2 Si; O to 1 Si": 1, "N to 1 Mo and 1 Si": 1, "N to 1 Mo": 1}, "bonds_to_the_slab_Å": {"N–Mo": "1.87 to 2.39", "N–Si": "1.75 to 2.37", "O–Mo": "2.26", "O–Si": "1.65 to 1.85"}, "to_the_nearest_other_copy_Å": "2.27 to 2.71", "mean_bader_charge_e": -1.48, "work_function_eV": 6.23, "largest_move_of_a_slab_atom_Å": 1.39, "the_last_copy_is_bonded": "N to 1 Mo", "the_last_copy's_wavenumbers_cm-1": "125 197 419 446 455 1706", "structure_Å": "N 4.33 4.67 1.92; O 4.50 3.84 2.80; N 8.36 2.86 0.09; O 9.39 2.81 1.23; N 5.35 9.01 0.67; O 5.44 8.86 1.85; N 5.73 2.96 0.35; O 4.41 2.37 0.47; N 3.83 6.87 0.87; O 3.19 7.60 2.08; N 8.30 0.36 0.86; O 7.40 1.07 2.02; N 1.28 6.75 0.27; O 1.35 5.64 1.41; N 0.42 9.11 1.54; O 0.08 10.36 2.25; N 1.99 2.67 0.54; O 1.92 2.84 1.75; N 2.65 8.93 -0.12; O 2.97 10.22 0.44; N 7.53 4.97 1.15; O 7.55 4.81 2.33; N 8.61 7.28 0.80; O 8.10 7.52 1.82"}}, {"copies": 15, "per_nm²": 14.9, "mean_of_all_copies_eV": {"rev-vdW-DF2": -1.53, "r²SCAN+rVV10": -1.49, "optB88-vdW": -1.52, "RPBE": -0.67}, "in_rev-vdW-DF2": {"copies_by_their_bonds": {"N to 2 Si": 5, "N to 2 Mo and 2 Si; O to 1 Si": 4, "N to 2 Mo": 2, "N to 1 Mo and 1 Si": 1, "N to 2 Mo and 2 Si; O to 2 Si": 1, "N to 2 Mo and 1 Si; O to 1 Si": 1, "N to 1 Mo": 1}, "bonds_to_the_slab_Å": {"N–Mo": "1.86 to 2.25", "N–Si": "1.72 to 2.35", "O–Si": "1.68 to 2.02"}, "to_the_nearest_other_copy_Å": "2.38 to 2.65", "mean_bader_charge_e": -1.34, "work_function_eV": 6.61, "largest_move_of_a_slab_atom_Å": 1.5, "the_last_copy_is_bonded": "N to 2 Si", "the_last_copy's_wavenumbers_cm-1": "118 198 384 418 648 1365", "structure_Å": "N 6.79 3.59 1.79; O 7.04 4.26 2.78; N 5.32 8.96 0.50; O 5.23 8.80 1.69; N 3.88 3.74 1.15; O 3.93 3.80 2.33; N 2.83 9.34 -0.32; O 2.31 9.14 1.01; N 6.48 6.09 -0.35; O 5.70 5.85 0.90; N 9.92 2.52 -0.28; O 9.41 2.52 1.05; N 1.68 4.52 -0.13; O 1.38 4.81 1.28; N 8.34 8.06 -0.13; O 7.85 8.19 1.30; N -0.45 9.99 1.46; O -0.18 10.31 2.65; N 8.93 5.56 0.51; O 8.85 5.57 1.71; N 3.22 6.58 1.62; O 3.57 6.85 2.77; N 0.66 7.68 2.04; O -0.03 7.56 3.04; N 2.14 1.64 0.86; O 2.34 1.75 2.01; N 6.10 2.04 0.01; O 4.93 1.35 0.59; N 7.74 0.92 2.11; O 6.93 0.75 3.03"}}], "denser_layers": "With 16 copies PET-MAD's relaxations left no such layer: two copies came within bonding distance (28 starts); a copy broke up (4 starts). DFT didn't try that count. So the last row is where the search ended, and a real layer may saturate before or after it.", "unevenness": "In rev-vdW-DF2 these counts lie above patches of a thinner and a denser layer: 8 (0.75 eV a cell). Either the copies gather into islands, or the denser layer rebuilds the face, or the cell or the search missed a lower arrangement.", "lower_structures": ["In rev-vdW-DF2, with 8 in the cell, a start in which a copy broke up ended 2.03 eV a cell lower, so that layer is at best metastable.", "In rev-vdW-DF2, with 12 in the cell, a start in which a copy broke up ended 6.87 eV a cell lower, so that layer is at best metastable.", "In rev-vdW-DF2, with 15 in the cell, a start in which a copy broke up ended 4.79 eV a cell lower, so that layer is at best metastable."], "whether_the_methods_agree_on_further_copies": {"margin_eV": 0.05, "on_each_member's_sign": {"agree": 5, "disagree": 0}, "on_each_pair's_order": {"agree": 9, "disagree": 0, "too_close_to_tell": 1}}, "doubts": ["Some of these results are doubtful; see the notes after them."], "notes_on_the_results": {"doubts": ["The layer of 13 has no energy. In DFT two copies joined.", "With 10, 11, 12, 15 in the cell, atoms of the slab move by up to 1.7 Å, which the listed structures don't show. So those energies include a lifting of atoms or a rebuilding of the face, which wasn't searched for itself. They can lie several eV a cell above the lowest, so no further copy's energy is listed between such a row and the next."]}, "run_times": ["a search for a fragment's layers with the learned potential PET-MAD (92 atoms): 4,818 s on 16 vCPUs (AMD EPYC).", "anneals by molecular dynamics, and relaxations with a learned potential, and not DFT, 10 runs (56 to 84 atoms): 86 to 159 s each on one shared H100.", "relaxations with a learned potential, and not DFT, 10 runs (56 to 84 atoms): 1 to 5 s each on one shared H100.", "rev-vdW-DF2 relaxation of a slab in our DFT code, 44 runs (54 to 84 atoms): 20 to 702 s each on 16 vCPUs (AMD EPYC, Intel Xeon).", "rev-vdW-DF2 single point on a slab in our DFT code, with a search for lower electronic states, 11 runs (54 to 84 atoms): 14 to 574 s each on 16 vCPUs (AMD EPYC, Intel Xeon).", "r²SCAN+rVV10 single point on a slab in our DFT code, with a search for lower electronic states, 10 runs (54 to 84 atoms): 99 to 366 s each on 16 vCPUs (AMD EPYC, Intel Xeon).", "optB88-vdW single point on a slab in our DFT code, with a search for lower electronic states, 10 runs (54 to 84 atoms): 19 to 113 s each on 16 vCPUs (AMD EPYC, Intel Xeon).", "RPBE single point on a slab in our DFT code, with a search for lower electronic states, 10 runs (54 to 84 atoms): 16 to 136 s each on 16 vCPUs (AMD EPYC, Intel Xeon).", "rev-vdW-DF2 force constants of an adsorbate by finite differences in our DFT code, 9 runs (56 to 84 atoms): 92 to 264 s each on 16 vCPUs (AMD EPYC, Intel Xeon)."]}